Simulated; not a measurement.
{"material": "amorphous Ga₆₂Al₃₈ oxide", "family": "amorphous oxide semiconductors", "design": {"base": "Ga", "second": "Al", "second_percent": 38, "third": null, "third_percent": 0, "fourth": null, "fourth_percent": 0}, "nominal_atomic_percent": {"Al": 15.2, "Ga": 24.8, "O": 60.0}, "method": "One cell of this glass, which learned potentials quenched from the melt and DFT then relaxed. One cell's values scatter about the glass's. Springs kept the hot anions from pairing. So fast a quench leaves more disorder than a real glass has, and the composition may really crystallise or unmix. VASP then calculated the cells in r²SCAN+rVV10 at one k-point, without spin. A cell counts as relaxed if no force is over 0.15 eV/Å. A learned potential proposes how the ions follow a strain or a field, and directions in which it slides are pinned. That can leave one cell's modulus a fifth too high. The moduli are Voigt's averages, an upper bound. Neighbours are counted within 1.32 times the cation's usual distance to its three nearest anions, and their means are over the cations. The mean bond length averages each kind of bond's median. The formation energy is from the elements' crystals and molecules, whose runs had their own cutoff and k-meshes, with no correction. The electrons' responses are plain r²SCAN's. The spectrum is of independent electrons on a finer mesh, with the empty bands raised by HSE06's shift. Tauc's line is fitted where α is 30,000 to 200,000 per cm, and no gap is given where it ends well below the cells' lowest transitions. The index is at 633 nm, from ε∞ in a finite field, with that spectrum's dispersion.", "check_against_measurements": {"summary": "Against measurements on dense films and bulk glasses of oxides and oxynitrides, this method's mean error, and its root-mean-square error in a change, were: density 1% low and 5% (45 cases); Young's modulus 18% low and 21% (29 cases); index 1% high and 3% (34 cases); dielectric constant κ 3% low and 37% (76 cases); Tauc gap 13% low and 23% (31 cases, and 1 with no value). Over amorphous materials of all sorts, they were 1% high and 2% for 50 bond lengths, and 1% high and 13% for 53 coordination numbers. No formation energy or thermal conductivity was compared.", "properties": {"density": {"bar": "met", "least_change_taken_as_resolved": "12%"}, "Young's modulus": {"bar": "missed, with an error in a change of 21% (23% among films), against a bar of 11% and 64% for predicting no change", "least_change_taken_as_resolved": "26%"}, "refractive index": {"bar": "missed, with an error in a change of 4.1% among films, against a bar of 3.5% and 19% for predicting no change", "least_change_taken_as_resolved": "7%"}, "dielectric constant κ": {"bar": "missed, with an error in a change of 37% (45% among films), against a bar of 15% and 90% for predicting no change", "least_change_taken_as_resolved": "57%"}, "mean bond length": {"bar": "missed, with an error in a change of 2.7% among films, against a bar of 2% and 22% for predicting no change", "least_change_taken_as_resolved": "4%"}, "mean coordination number": {"bar": "missed, with an error in a change of 13% (15% among films), against a bar of 10% and 69% for predicting no change", "least_change_taken_as_resolved": "17%"}}}, "atoms_in_the_cell": {"Al": 15, "Ga": 25, "O": 60}, "density_g_per_cm3": 4.469, "youngs_modulus_gpa": 144.606, "mean_coordination": 4.65, "mean_bond_length_angstrom": 1.868, "formation_energy_ev_per_atom": -2.44, "bulk_modulus_gpa": 116.935, "shear_modulus_gpa": 55.88, "failures": [], "structure_from_the_learned_potential": {"cubic_cell_side_angstrom": 10.507, "positions_angstrom": {"Al": [[8.95, 5.585, 10.211], [0.992, 8.043, 5.997], [3.731, 8.282, 7.705], [9.318, 8.61, 0.021], [5.574, 7.126, 2.836], [0.838, 7.171, 1.16], [9.285, 7.516, 7.598], [5.128, 4.79, 7.571], [9.73, 10.211, 5.513], [8.664, 0.074, 2.609], [4.549, 10.372, 2.139], [3.103, 2.443, 2.864], [6.015, 5.116, 1.114], [0.726, 9.219, 8.591], [4.25, 0.313, 6.056]], "Ga": [[10.158, 5.085, 5.496], [6.143, 7.063, 9.735], [10.088, 5.009, 2.313], [10.267, 2.069, 3.375], [7.119, 2.11, 8.878], [7.324, 4.768, 4.226], [7.824, 4.794, 7.459], [3.777, 0.238, 9.405], [3.738, 8.061, 4.617], [7.223, 10.083, 7.094], [4.324, 3.043, 0.316], [9.377, 1.267, 10.063], [9.725, 2.184, 6.978], [1.25, 10.439, 0.874], [0.989, 3.306, 0.689], [1.8, 2.569, 5.558], [6.867, 10.118, 10.478], [6.41, 7.115, 6.151], [2.437, 5.593, 3.928], [2.455, 3.22, 8.475], [3.176, 5.847, 9.729], [6.598, 9.535, 4.132], [1.756, 10.302, 3.729], [6.548, 2.089, 2.674], [4.749, 3.395, 4.931]], "O": [[1.348, 4.383, 5.161], [7.213, 5.413, 10.364], [10.425, 1.603, 5.248], [7.546, 5.659, 5.809], [4.913, 8.927, 3.106], [4.974, 10.396, 0.351], [6.505, 0.388, 8.561], [6.634, 0.191, 2.601], [3.983, 6.606, 3.459], [7.571, 1.432, 0.072], [1.067, 6.112, 2.607], [5.013, 4.877, 5.867], [4.057, 10.08, 7.699], [0.632, 9.336, 4.766], [5.961, 10.402, 5.693], [8.386, 9.681, 1.132], [8.487, 9.865, 4.245], [1.718, 4.199, 9.801], [10.237, 9.138, 6.963], [1.997, 1.65, 3.952], [7.394, 8.444, 9.749], [0.46, 1.585, 0.345], [8.982, 2.46, 8.68], [7.696, 8.288, 6.959], [2.688, 10.228, 2.085], [3.873, 2.12, 9.233], [10.228, 6.755, 6.222], [9.825, 10.144, 9.442], [0.665, 3.443, 2.57], [3.234, 9.87, 4.957], [8.641, 0.651, 6.636], [9.185, 3.861, 6.481], [4.491, 4.854, 0.107], [9.167, 4.868, 3.871], [3.787, 2.075, 5.936], [5.625, 6.983, 1.071], [9.544, 6.804, 0.866], [9.767, 4.283, 0.611], [1.985, 8.325, 7.517], [0.388, 8.846, 1.047], [2.04, 10.131, 9.643], [2.784, 2.594, 1.184], [1.264, 2.376, 7.336], [2.048, 6.88, 0.046], [4.58, 1.493, 2.919], [10.194, 7.833, 9.103], [6.586, 7.672, 4.311], [0.054, 0.356, 2.674], [8.509, 1.899, 2.755], [3.48, 3.944, 3.668], [4.321, 7.392, 9.099], [6.469, 5.483, 2.806], [2.159, 7.12, 5.046], [4.659, 7.816, 6.261], [6.231, 6.132, 7.943], [6.443, 3.546, 7.977], [6.469, 3.088, 4.28], [8.92, 5.863, 8.444], [5.919, 3.222, 1.289], [3.484, 4.754, 8.129]]}}, "structure_relaxed_by_dft": {"cubic_cell_side_angstrom": 10.491, "positions_angstrom": {"Al": [[8.943, 5.56, 10.186], [0.986, 8.036, 5.99], [3.719, 8.269, 7.685], [9.298, 8.595, 0.022], [5.563, 7.108, 2.828], [0.848, 7.172, 1.169], [9.266, 7.508, 7.591], [5.116, 4.785, 7.544], [9.715, 10.207, 5.513], [8.661, 0.073, 2.609], [4.544, 10.351, 2.142], [3.1, 2.437, 2.855], [6.009, 5.108, 1.11], [0.724, 9.206, 8.585], [4.24, 0.322, 6.051]], "Ga": [[10.138, 5.085, 5.491], [6.14, 7.038, 9.708], [10.063, 5.021, 2.29], [10.254, 2.083, 3.374], [7.085, 2.109, 8.877], [7.313, 4.753, 4.225], [7.814, 4.776, 7.448], [3.773, 0.227, 9.392], [3.731, 8.056, 4.602], [7.203, 10.064, 7.092], [4.331, 3.04, 0.306], [9.351, 1.276, 10.062], [9.718, 2.174, 6.985], [1.241, 10.429, 0.874], [0.997, 3.309, 0.688], [1.801, 2.567, 5.553], [6.854, 10.093, 10.473], [6.399, 7.091, 6.134], [2.437, 5.581, 3.929], [2.456, 3.218, 8.461], [3.165, 5.851, 9.707], [6.588, 9.518, 4.13], [1.744, 10.286, 3.722], [6.543, 2.079, 2.661], [4.751, 3.395, 4.922]], "O": [[1.351, 4.379, 5.168], [7.212, 5.394, 10.346], [10.406, 1.579, 5.243], [7.568, 5.657, 5.799], [4.893, 8.91, 3.114], [4.958, 10.363, 0.357], [6.473, 0.376, 8.567], [6.619, 0.177, 2.591], [3.979, 6.585, 3.447], [7.542, 1.431, 0.093], [1.073, 6.114, 2.606], [5.026, 4.9, 5.835], [4.042, 10.062, 7.678], [0.618, 9.314, 4.757], [5.945, 10.398, 5.687], [8.375, 9.658, 1.141], [8.478, 9.856, 4.247], [1.727, 4.223, 9.787], [10.224, 9.138, 6.961], [1.986, 1.655, 3.939], [7.407, 8.418, 9.737], [0.468, 1.593, 0.334], [8.949, 2.473, 8.68], [7.683, 8.269, 6.953], [2.689, 10.221, 2.08], [3.875, 2.112, 9.208], [10.21, 6.758, 6.216], [9.803, 10.13, 9.437], [0.677, 3.457, 2.567], [3.218, 9.873, 4.957], [8.621, 0.653, 6.643], [9.174, 3.843, 6.466], [4.49, 4.856, 0.096], [9.157, 4.843, 3.86], [3.777, 2.081, 5.939], [5.632, 6.979, 1.065], [9.542, 6.769, 0.875], [9.742, 4.247, 0.595], [1.976, 8.307, 7.507], [0.376, 8.835, 1.056], [2.025, 10.117, 9.618], [2.786, 2.591, 1.175], [1.253, 2.359, 7.341], [2.061, 6.914, 0.047], [4.576, 1.489, 2.917], [10.18, 7.819, 9.096], [6.588, 7.649, 4.293], [0.054, 0.364, 2.659], [8.496, 1.898, 2.748], [3.475, 3.934, 3.661], [4.32, 7.395, 9.077], [6.446, 5.461, 2.804], [2.153, 7.111, 5.045], [4.653, 7.81, 6.249], [6.223, 6.115, 7.929], [6.411, 3.531, 7.943], [6.472, 3.062, 4.286], [8.919, 5.85, 8.428], [5.917, 3.221, 1.283], [3.471, 4.755, 8.087]]}}, "run_times": ["melt and quench on the learned potential PET-MAD-S 1.6 (with VASP's single points, to correct its pressure), 6 runs (100 atoms): 1,541 to 3,736 s each on 16 vCPUs (AMD EPYC, Intel Xeon).", "r²SCAN+rVV10 relaxation in VASP, 6 runs (100 atoms): 442 to 1,006 s each on 16 vCPUs (AMD EPYC, Intel Xeon).", "r²SCAN response to a field in VASP, 4 runs (100 atoms): 1,705 to 2,541 s each on 16 vCPUs (AMD EPYC).", "r²SCAN+rVV10 force constants in VASP, 4 runs (100 atoms): 1,081 to 2,456 s each on 16 vCPUs (AMD EPYC).", "r²SCAN+rVV10 elastic constants in VASP, 6 runs (100 atoms): 1,301 to 1,874 s each on 16 vCPUs (AMD EPYC, Intel Xeon).", "HSE06 levels in VASP, 4 runs (100 atoms): 191 to 331 s each on 16 vCPUs (AMD EPYC).", "r²SCAN optical spectrum in VASP, 4 runs (100 atoms): 1,053 to 2,249 s each on 16 vCPUs (AMD EPYC, Intel Xeon)."]}